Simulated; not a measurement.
{"formula": "BaNiRu2O8", "space_group": "C2/m", "property": "magnetic ordering temperature, exchange couplings and magnons", "method": {"name": "r²SCAN linear response, with a classical Monte Carlo", "program": "The DFT code and UppASD 6.0.2"}, "notes": ["The spins are turned slightly, with all the electrons free to relax, and the energy is mapped on E = −Σ J e·e over pairs of unit vectors, so a positive J favours parallel spins.", "The magnons are from linear spin-wave theory without anisotropy.", "The response leaves out the U with which the crystal was relaxed.", "The Curie–Weiss temperature is much rougher than an ordering temperature, and can have the wrong sign where couplings compete.", "A coupling's neighbours are the number of such pairs that an atom of its first site has, on average.", "An element's sites are numbered as they come in the structure.", "The remaining notes are on the crystal's structure and ground state.", "r²SCAN+U can choose the wrong magnetic order, or give one to a crystal that really has none."], "caution": "Some of these results are doubtful; see the notes after them.", "values": {"neel_temperature_K": 158, "mean_field_temperature_K": 304, "curie_weiss_temperature_K": -297, "model_keeps_the_order": true, "magnon_bandwidth_meV": 140, "fastest_magnon_speed_km_per_s": 10, "slowest_magnon_speed_km_per_s": 4.3, "mean_spins_with_what_they_induce_μB": {"Ni": 1.59, "Ru": 1.79}, "chief_couplings": [{"pair": "Ni–Ru", "distance_Å": 3.44, "neighbours": 2, "spins": "opposed", "J_meV": -25.8}, {"pair": "Ni–Ru", "distance_Å": 3.44, "neighbours": 4, "spins": "opposed", "J_meV": -15.9}, {"pair": "Ru–Ru", "distance_Å": 3.84, "neighbours": 1, "spins": "parallel", "J_meV": -3.2}, {"pair": "Ru–Ru", "distance_Å": 4.63, "neighbours": 2, "spins": "parallel", "J_meV": -1.2}, {"pair": "Ru–Ru", "distance_Å": 6.87, "neighbours": 1, "spins": "parallel", "J_meV": 1.7}, {"pair": "Ru–Ru", "distance_Å": 7.49, "neighbours": 2, "spins": "opposed", "J_meV": -0.6}, {"pair": "Ni–Ni", "distance_Å": 5.09, "neighbours": 4, "spins": "parallel", "J_meV": -2.1}, {"pair": "Ni–Ni", "distance_Å": 5.72, "neighbours": 2, "spins": "parallel", "J_meV": 3.1}]}, "structure": {"cell": {"a": 8.417, "b": 5.719, "c": 7.724, "beta": 95.92}, "sites": [["Ba", "2a", 0, 0, 0], ["Ni", "2c", 0, 0, 0.5], ["Ru", "4i", 0.3833, 0, 0.7008], ["O", "4i", 0.2362, 0, 0.5238], ["O", "4i", 0.3117, 0, 0.9087], ["O", "8j", -0.0007, 0.2408, 0.3038]], "relaxed_in": "r²SCAN+U (U = 2.4 eV on Ni)", "starting_structure": "a calculated one from the Alexandria database"}, "ground_state": {"method": "r²SCAN+U", "program": "dft", "energy_above_hull_meV_per_atom": 88, "magnetic_order": "antiferromagnetic"}, "notes_on_the_results": {"notes": ["In this calculation it is an insulator. The moments on O1 (0.21 μB), O2 (0.24 μB) and O3 (0.13 μB) count as induced, and not as spins. Induced moments are by Hirshfeld's partitioning.", "All of one atom's couplings add up to: Ni +111, Ru +55.3 meV. In such a sum each counts as positive where it favours this order. The model fades them out between 7 and 14 Å, and each sum is of the faded ones, though the chief couplings are given whole. In the model, parallel spins lie 77 meV per spin above this order, with the structure held.", "In the model this order is stable against every small turn, so no spiral, canting or other order lies lower.", "In one direction its order has next to no stiffness, since its layers or chains are hardly coupled or since couplings cancel, and a lone layer or chain of such spins never quite orders. So the Monte Carlo's figure is only an estimate: the temperature at which the order spreads across the finite sample that was simulated, or across one of its layers. Whether and where the real crystal orders would depend on its anisotropy and on quantum fluctuations, which are left out.", "The response is on a k-mesh of 100 points, with a smearing of 0.05 eV.", "Moments on 4d and 5d elements, here Ru, often shrink when they're turned far, which this model leaves out.", "With the same couplings, quantum spins that all had one S would have mean-field and Curie–Weiss temperatures (S + 1)/S times as large as these classical ones. But the model's moments differ in size, and if the real spins do too, no such factor holds.", "For Cr, Mn, Fe and Ni, r²SCAN's couplings are usually too strong (judging by Alaei et al., arXiv:2504.15764). Classical spins order too low, which partly hides that in the temperature.", "The remaining notes are on the crystal's structure and ground state.", "The crystal has moments on Ru, which has no U, and in our tests on such compounds the gap in r²SCAN+U was typically a third of HSE06's.", "The ground state leaves out spin–orbit coupling, which is strong on Ru, and can change or remove the moments, and with them the order and any gap."]}, "run_times": {"this_property": ["r²SCAN single point (24 atoms, 48 k-points, spin-polarised, light settings): 9 s on 16 vCPUs (AMD EPYC).", "r²SCAN single point with exchange couplings (24 atoms, 100 k-points, spin-polarised): 6.0 min on 16 vCPUs (Intel Xeon).", "UppASD, classical Heisenberg Monte Carlo temperature scan with the model's ground state and spin waves (6 spins and 554 couplings per cell, supercells of some thousands of spins): 6.0 min on 2 vCPUs (AMD EPYC).", "Together these used 1.9 vCPU-hours."]}}